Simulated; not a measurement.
{"formula": "Co2MnGe", "space_group": "Fm-3m", "property": "Bader charges", "method": {"name": "r²SCAN, with Bader's analysis of the density", "program": "our DFT code", "known_error": "In our tests on over 100 crystals, our DFT code's and VASP's mean charges of an element differed by 0.01 e in the median, and by about 0.3 e at most, in perchlorates, where our DFT code's match a calculation with all the electrons."}, "notes": ["A Bader charge is not an oxidation state: in a salt it's usually smaller, and in an alloy it also counts how the atoms share the space.", "Our own script averages the atoms' charges, and gives any maximum of the density on a bond between two like atoms of a non-metal or metalloid to those atoms.", "Electrons between the atoms, as in an electride, count as an atom's unless the density has a maximum there.", "The remaining notes are on the crystal's structure and ground state.", "r²SCAN can give a metal moments that are too large, or that the real one lacks, and can choose the wrong order."], "values": {"mean_charges_e": {"Co": -0.26, "Mn": 0.6, "Ge": -0.08}, "mean_basin_volumes_Å3": {"Co": 11.4, "Mn": 9.9, "Ge": 13.2}}, "structure": {"cell": {"a": 5.685}, "sites": [["Co", "8c", 0.25, 0.25, 0.25], ["Mn", "4a", 0, 0, 0], ["Ge", "4b", 0.5, 0.5, 0.5]], "relaxed_in": "r²SCAN", "starting_structure": "a calculated one from the Materials Project"}, "ground_state": {"method": "r²SCAN", "program": "our DFT code", "energy_above_hull_meV_per_atom": 0, "magnetic_order": "ferromagnetic"}, "run_times": {"this_property": ["Our DFT code, r²SCAN single point with Bader charges (4 atoms, 17×17×17 k-mesh, spin-polarised): 36 s on 4 vCPUs (Intel Xeon)."]}}